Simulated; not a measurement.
{"formula": "ZrRu3Al2", "space_group": "P4/mmm", "property": "plasma frequency and Fermi velocity", "method": {"name": "r²SCAN", "program": "The DFT code and BoltzTraP2 26.3.1", "known_error": "In our tests on 28 metals, its plasma frequencies missed the measured ones by 13% in the median and were mostly too high, most of all in the magnets Fe and FeSn, at 1.7 and 2.6 times the measured."}, "notes": ["BoltzTraP2 interpolated the bands from 528 irreducible k-points. The sums over the Fermi surface are at 300 K, without spin–orbit coupling. The plasma frequency is Drude's, unscreened. All electrons are taken to have one mean free path λ, which isn't calculated. Correlations that make electrons heavier are left out."], "structure": {"cell": {"a": 3.112, "c": 9.08}, "sites": [["Zr", "1a", 0, 0, 0], ["Ru", "1d", 0.5, 0.5, 0.5], ["Ru", "2h", 0.5, 0.5, 0.1806], ["Al", "2g", 0, 0, 0.343]], "relaxed_in": "r²SCAN", "starting_structure": "a calculated one from the Alexandria database"}, "values": {"plasma_frequency_eV": 5.76, "rms_fermi_velocity_1e5_m_per_s": 5.51, "resistivity_times_mean_free_path_1e-16_ohm_m2": 9.43, "lowest_plasma_frequency_eV": 5.53, "highest_plasma_frequency_eV": 5.87, "resistivity_times_mean_free_path_along_best_axis_1e-16_ohm_m2": 9.42, "resistivity_times_mean_free_path_along_worst_axis_1e-16_ohm_m2": 9.47}, "ground_state": {"method": "r²SCAN", "program": "dft", "energy_above_hull_meV_per_atom": 45, "magnetic_order": "none"}, "notes_on_the_results": {"notes": ["The plasma frequency is 5.87 eV in the ab plane and 5.53 along c, with a root mean square of 5.76. On their own k-mesh, these sums have 0.61 states per eV and atom at the Fermi level.", "The resistivity times λ is 9.42 × 10⁻¹⁶ Ω m² in the ab plane and 9.47 along c, with a harmonic mean of 9.43."]}, "run_times": {"this_property": ["r²SCAN single point with band energies, 4 runs (6 atoms, 486 k-points): from 9 s (bands at 98 k-points) to 16 s (bands at 320 k-points) on 4 vCPUs (AMD EPYC), summing to 49 s.", "r²SCAN single point with band energies (6 atoms, 486 k-points, bands at 528 k-points): 7 s on 16 vCPUs (AMD EPYC).", "BoltzTraP2, band interpolation and Boltzmann transport, 3 runs (6 atoms, 7 bands): from 14 s (98 irreducible k-points) to 16 s (528 irreducible k-points) on 4 vCPUs (AMD EPYC), summing to 45 s.", "Together these used 8.1 vCPU-minutes."]}}